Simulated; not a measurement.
{"formula": "Ag2SiS3", "space_group": "Cc", "property": "dielectric response", "method": {"name": "r²SCAN perturbation theory, at 0 K", "program": "dft", "known_error": "In our tests against measurements, in r²SCAN, electronic permittivities over 5, in transition metals' compounds, were typically 16% too high (12 crystals), and static ones under 20 in those compounds were 13% off (10, mostly measured at room temperature)."}, "notes": ["The indices and the reflectance, at normal incidence, hold well below the gap and above the vibrations, and the polarisability is by Clausius and Mossotti's relation. A single permittivity is a mean over directions, and the single index and the reflectance follow from the mean electronic permittivity. The principal indices are listed lowest first, and the birefringence is their spread.", "Tensors have x along a and y in the plane of a and b, and a Born tensor is that of the atom at its site's listed position, with a row for each direction of the field. An element's sites are numbered in the structure's order.", "The listed frequencies are harmonic, at Γ and transverse, with each degenerate set given once. Stability away from Γ wasn't calculated.", "The static permittivity is for a cell that keeps its shape, so it leaves out any part from a piezoelectric strain.", "The remaining notes are on the crystal's structure and ground state.", "r²SCAN puts Cu's and Ag's filled d levels too high, so such a compound's gap is typically 0.6 to 1.1 eV too narrow, and can close."], "caution": "Some of these results are doubtful; see the notes after them.", "values": {"static_permittivity": 9.19, "electronic_permittivity": 6.23, "ionic_permittivity": 2.97, "refractive_index": 2.5, "principal_refractive_indices": [2.442, 2.502, 2.54], "birefringence": 0.099, "reflectance_below_the_gap": 0.183, "electronic_polarisability_Å3_per_formula_unit": 19.3, "static_permittivity_tensor": [[9.19, 0, -0.09], [0, 8.86, 0], [-0.09, 0, 9.53]], "electronic_permittivity_tensor": [[5.98, 0, 0.06], [0, 6.45, 0], [0.06, 0, 6.25]], "born_charges_e": [{"site": "Ag1", "mean": 1.1, "tensor": [[1.0, -0.03, 0.19], [-0.1, 1.2, 0.01], [0.13, -0.01, 1.1]]}, {"site": "Ag2", "mean": 1.07, "tensor": [[1.1, 0.02, -0.04], [-0.01, 1.08, -0.03], [0, 0.13, 1.04]]}, {"site": "Si", "mean": 3.06, "tensor": [[3.1, 0.2, -0.14], [0.04, 3.01, -0.25], [-0.1, 0.1, 3.06]]}, {"site": "S1", "mean": -1.84, "tensor": [[-1.17, 0.41, 0.14], [0.41, -1.74, -0.63], [0.16, -0.63, -2.61]]}, {"site": "S2", "mean": -1.71, "tensor": [[-1.56, 0.67, 0.17], [0.73, -2.26, -0.35], [0.26, -0.23, -1.32]]}, {"site": "S3", "mean": -1.68, "tensor": [[-2.46, 0.04, -0.32], [0.13, -1.29, 0.01], [-0.45, 0.01, -1.28]]}], "infrared_active_frequencies_cm-1": [23, 31, 39, 41, 42, 43, 61, 69, 74, 107, 117, 141, 150, 186, 191, 198, 220, 226, 232, 237, 253, 253, 264, 274, 289, 351, 378, 387, 422, 474, 513, 575, 576], "permittivity_that_each_adds": [0.15, 0.05, 0.01, 0.0, 0.0, 0.06, 0.05, 0.12, 0.0, 0.46, 0.29, 0.25, 0.0, 0.02, 0.0, 0.02, 0.06, 0.0, 0.13, 0.01, 0.12, 0.0, 0.11, 0.04, 0.0, 0.03, 0.02, 0.39, 0.02, 0.24, 0.04, 0.05, 0.22], "other_optical_frequencies_cm-1": [], "highest_polar_longitudinal_frequency_cm-1": 609}, "structure": {"cell": {"a": 6.601, "b": 12.344, "c": 6.428, "beta": 103.86}, "sites": [["Ag", "4a", 0, 0.0999, 0], ["Ag", "4a", 0.0319, 0.2621, 0.5146], ["Si", "4a", 0.4778, 0.0792, 0.4841], ["S", "4a", 0.1036, 0.4399, 0.3373], ["S", "4a", 0.1292, 0.282, 0.9156], ["S", "4a", 0.1543, 0.0806, 0.4098]], "relaxed_in": "r²SCAN", "starting_structure": "a calculated one from the Open Quantum Materials Database"}, "ground_state": {"method": "r²SCAN", "program": "dft", "energy_above_hull_meV_per_atom": 14, "magnetic_order": "none"}, "notes_on_the_results": {"notes": ["The k-mesh may be coarse for the vibrations. It wasn't refined further, since a small error in their forces would change the static permittivity by under 4%.", "Of the 2.97 that the ions add to the mean permittivity, 0.46 comes from the vibration at 107 cm⁻¹ (kinetic energy 52% Ag, 37% S and 12% Si), 0.39 from that at 387 cm⁻¹ (59% S and 41% Si) and 0.29 from that at 117 cm⁻¹ (39% S, 36% Ag and 25% Si). The lowest vibration that adds 0.1 or more is at 23 cm⁻¹ (85% Ag and 14% S), and adds 0.15. The polar vibrations' mean frequency, weighted by what each adds and taken over inverse squares, is 76 cm⁻¹.", "The lowest optical vibration's kinetic energy is 85% Ag and 14% S, and the highest one's 65% Si and 35% S.", "The remaining notes are on the crystal's structure and ground state.", "Started from a learned potential's guess instead, DFT relaxes the crystal into another form, with space group Cc and 20.89 Å³ per atom, which is 10 meV per atom lower.", "Another structure of this formula, one from the Materials Project in space group P2_1/c, lies 11 meV per atom below the crystal."]}, "run_times": {"this_property": ["r²SCAN DFPT Γ-point phonons, permittivity and Born charges with their ground state (12 atoms, 80 k-points, further k-points of its own for the field's response): 81 s on 16 vCPUs (AMD EPYC)."]}}